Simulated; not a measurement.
{"formula": "Rb3Ac2PaS6", "space_group": "C2/m", "property": "band gap", "method": {"name": "HSE06, without phonons or spin–orbit coupling", "program": "dft", "known_error": "In our tests HSE06 left no gap in two magnets that are measured to have one of about 1 eV or more."}, "notes": ["The calculation keeps the crystal's symmetry, so it could miss a gap that needs orbitals or charges to order, or atoms to pair.", "The remaining notes are on the crystal's structure and ground state.", "Few compounds of Pa have been made, so a missing competing phase is likelier than usual.", "A partly filled 5f shell has several states in r²SCAN, and a calculation can end in one that is up to 0.1 eV per atom above the lowest, with another gap and another ranking of the magnetic orders.", "r²SCAN puts the filled 5f levels of protactinium too high and the empty ones too low, which can close a gap.", "r²SCAN+rVV10 can give a metal moments that are too large, or that the real one lacks, and can choose the wrong order."], "caution": "The crystal's structure or ground state is in some doubt; see the notes after the results.", "values": {"band_gap_eV": 0.0}, "structure": {"cell": {"a": 7.489, "b": 12.965, "c": 8.02, "beta": 108.17}, "sites": [["Rb", "2a", 0, 0, 0], ["Rb", "4g", 0, 0.3304, 0], ["Ac", "4h", 0, 0.166, 0.5], ["Pa", "2d", 0, 0.5, 0.5], ["S", "4i", 0.2549, 0, 0.7052], ["S", "8j", 0.225, 0.3426, 0.7043]], "relaxed_in": "r²SCAN+rVV10", "starting_structure": "a calculated one from the Alexandria database"}, "ground_state": {"method": "r²SCAN+rVV10", "program": "dft", "energy_above_hull_meV_per_atom": 48, "band_gap_eV": 0.0, "band_gap_with_spin_orbit_eV": 0.0, "magnetic_order": "antiferromagnetic"}, "notes_on_the_results": {"notes": ["The remaining notes are on the crystal's structure and ground state.", "The ground state's moments on protactinium are the spins alone, without the orbital moments that spin–orbit coupling brings. The real moments on protactinium, and their order, may be quite different, or they may vanish."]}, "run_times": {"this_property": ["HSE06 single point with band energies, 2 runs (24 atoms, 8 k-points, bands at 3 k-points, spin-polarised): 25 to 28 min each on 32 vCPUs (Intel Xeon).", "PBEsol+U single point, with its SCF unconverged (24 atoms, 4 k-points, spin-polarised): 4.7 min on 4 vCPUs (Intel Xeon).", "PBEsol+U single point, 3 runs (24 atoms, 4 k-points, spin-polarised): 27 s to 14 min each on 4 vCPUs (Intel Xeon), summing to 16 min.", "PBEsol+U search for the lowest filling of the orbitals (24 atoms, 4 k-points, spin-polarised, light settings): 5.1 min on 4 vCPUs (Intel Xeon).", "Together these used 30 vCPU-hours."]}}